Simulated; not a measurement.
{"formula": "CaPa2Se6", "space_group": "C2/m", "property": "refractive index and optical absorption", "method": {"name": "r²SCAN+rVV10 by independent particles, moved to HSE06's gap, without excitons, local fields, phonons or spin–orbit coupling", "program": "dft", "known_error": "In our tests on 54 crystals with direct gaps over 1.2 eV, it missed the refractive index measured below the gap by 3% on average, while Abbe numbers were about a quarter too high, and absorption near the edge was often only half the measured."}, "notes": ["If p, d or f levels of Pa form a band edge, spin–orbit coupling mixes them, which can brighten a weak or forbidden transition, though not one that parity forbids, and can shrink the spread between polarisations. r²SCAN+rVV10 misplaces the f levels of Pa, so the transitions from or to them are unreliable.", "The onsets share the error of HSE06's gap. In our three tests on gaps that end in an empty f level, HSE06 without spin–orbit coupling lay 0 to 1.1 eV above the measured optical gap.", "Coordinates of k are in the reciprocal axes of the conventional cell.", "The remaining notes are on the crystal's structure and ground state.", "Few compounds of Pa have been made, so a missing competing phase is likelier than usual.", "The gap in r²SCAN+rVV10 is typically 20 to 30% too narrow, by our tests.", "With spin–orbit coupling a gap in r²SCAN+rVV10 is usually too narrow, so it needn't be nearer the real one than the gap without."], "caution": "Some of these results are doubtful; see the notes after them.", "values": {"refractive_index_at_long_wavelengths": 2.53, "electronic_permittivity": 6.41, "refractive_index_at_589_nm": 2.91, "refractive_index_at_589_nm_by_polarisation": {"nearly perpendicular to the ab plane": 2.68, "at 5° from a": 3.01, "along b": 3.03}, "birefringence_at_long_wavelengths": 0.204, "birefringence_at_589_nm": 0.341, "abbe_number": null, "onset_of_direct_absorption_at_1_per_μm_eV": 2.4, "onset_above_band_gap_eV": 0.07, "onset_of_direct_absorption_at_10_per_μm_eV": 2.55, "direct_absorption_at_589_nm_per_μm": 0, "efficiency_of_an_ideal_solar_cell_0.5_μm_thick_by_direct_absorption_percent": 14.3}, "structure": {"cell": {"a": 7.251, "b": 12.308, "c": 7.287, "beta": 114.87}, "sites": [["Ca", "2a", 0, 0, 0], ["Pa", "4h", 0, 0.1684, 0.5], ["Se", "4i", 0.2254, 0, 0.7467], ["Se", "8j", 0.2224, 0.1782, 0.2711]], "relaxed_in": "r²SCAN+rVV10", "starting_structure": "a calculated one from the Alexandria database"}, "ground_state": {"method": "r²SCAN+rVV10", "program": "dft", "energy_above_hull_meV_per_atom": 61, "magnetic_order": "none"}, "notes_on_the_results": {"notes": ["Every transition is moved up by 0.67 eV, which makes the least direct gap 2.35 eV, as in HSE06. That is also its band gap, to within 0.02 eV.", "The transition across r²SCAN+rVV10's least direct gap, at a point near k = (0.01, 0.23, 0), is weak: its Kane energy 2|p|²/m is 0.10 eV, as a mean over polarisations. That is summed over the 2 transitions within about 0.03 eV of the lowest. The first transition at that point whose mean Kane energy is 1 eV or more lies 2.97 eV higher.", "Some polarisation reaches 1 per μm at 2.36 eV, and at 2.47 eV all of them do, a spread of 0.11 eV. The first polarisation lies along b and the last at 13° from c, 90° apart.", "Up to 9 eV, the mean ε₂, smoothed by 0.1 eV, has peaks of 7.6 at 3.2 eV, 6.4 at 5.4 eV and 5.5 at 8.4 eV.", "The mean index rises by 0.7349 from 656 to 486 nm, for an Abbe number of 2.6, which doesn't count, since the crystal absorbs at or near those wavelengths.", "Sunlight (AM1.5G) offers 8.5 mA/cm² above the band gap of 2.33 eV, of which a film 500 nm thick on a mirror, with no reflection at its front, absorbs 7.7. With only the radiative loss of a perfect absorber with that gap, a film's efficiency would be 14.3%.", "Spin–orbit coupling, which is left out, narrows the least direct gap by 0.18 eV, and may move the onsets by as much.", "The remaining notes are on the crystal's structure and ground state.", "Another structure of this formula, one built by analogy with a form of InPa₂Se₆, in space group C2/m too but with its atoms arranged differently, lies 51 meV per atom below the crystal."]}, "run_times": {"this_property": ["HSE06 single point with band energies (9 atoms, 36 k-points, bands at 7 k-points): 2.4 min on 16 vCPUs (Intel Xeon).", "r²SCAN+rVV10 single point with independent-particle optics (9 atoms, 63 k-points, 147 bands, k·p interpolation between the k-points): 2.7 min on 4 vCPUs (Intel Xeon).", "r²SCAN+rVV10 single point with independent-particle optics (9 atoms, 63 k-points, 1 k-point for the optics, 48 empty bands): 69 s on 4 vCPUs (Intel Xeon).", "Together these used 54 vCPU-minutes."]}}